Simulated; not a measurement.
{"formula": "Ba3Sr4O7", "space_group": "Immm", "property": "band gap under pressure", "method": {"name": "r²SCAN, from cells of slightly less and more volume with the shape and atoms relaxed, at 0 K", "program": "dft", "known_error": "In our tests of r²SCAN on nine mostly stiff crystals without moments, the gap's dE/d ln V was on average 1.0 eV from the measured one and its dE/dP 7 meV per GPa, though a soft crystal's error per GPa can be many times that."}, "notes": ["The remaining notes are on the crystal's structure and ground state.", "The gap in r²SCAN is typically 20 to 30% too narrow, by our tests."], "structure": {"cell": {"a": 3.763, "b": 5.336, "c": 26.466}, "sites": [["Ba", "2a", 0, 0, 0], ["Ba", "4i", 0, 0, 0.1451], ["Sr", "4i", 0, 0, 0.2852], ["Sr", "4i", 0, 0, 0.4282], ["O", "2d", 0.5, 0, 0.5], ["O", "4j", 0.5, 0, 0.0735], ["O", "4j", 0.5, 0, 0.2221], ["O", "4j", 0.5, 0, 0.3597]], "relaxed_in": "r²SCAN", "starting_structure": "a calculated one from the Materials Project"}, "values": {"gap_slope_with_pressure_meV_per_GPa": -21.5, "gap_slope_with_log_volume_eV": 1.78, "least_direct_gap_slope_with_log_volume_eV": 1.95, "hydrostatic_bulk_modulus_GPa": 82.5}, "ground_state": {"method": "r²SCAN", "program": "dft", "energy_above_hull_meV_per_atom": 36, "band_gap_eV": 2.88, "magnetic_order": "none"}, "notes_on_the_results": {"notes": ["With 2% less and more volume (steps of 0.02 in ln V), and the shape and atoms relaxed, the pressure changes by +1.72 and −1.58 GPa, which is a bulk modulus of 82.5 GPa. Each 1% of volume changes a by 0.33%, b by 0.33% and c by 0.33%.", "The r²SCAN gap changes by −37 meV when squeezed and by +34 meV when stretched, so dE/d ln V is 1.78 eV and dE/dP is −21.5 meV per GPa.", "The least direct gap changes by −41 meV when squeezed and by +37 meV when stretched, so its dE/d ln V is 1.95 eV and its dE/dP is −23.7 meV per GPa."]}, "run_times": {"this_property": ["r²SCAN relaxation in a fixed cell, 6 runs (14 atoms, 160 k-points): from 9 s (3 steps) to 17 s (5 steps) on 16 vCPUs (AMD EPYC), summing to 77 s.", "r²SCAN single point with band energies, 3 runs (14 atoms, 48 k-points, bands at 39 k-points): 12 to 14 s each on 4 vCPUs (AMD EPYC), summing to 39 s.", "Together these used 23 vCPU-minutes."]}}